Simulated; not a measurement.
{"formula": "LaNiAu", "space_group": "P2_1/c", "property": "Mössbauer parameters", "of": {"nucleus": "197Au"}, "method": {"name": "r²SCAN", "program": "dft", "known_error": "Those of linear gold(I) were 11 to 38% too small, and those of square-planar gold(III) up to 1.9 mm/s off, most of all where the measured one is near zero."}, "notes": ["Spin–orbit coupling is left out, which can move the gradients at and beside Au. In our tests it moved some heavy elements' by next to nothing, and Bi's in Bi₂Se₃ by over half.", "The line was fitted to shifts from −1.47 to +2.45 mm/s, so one outside that range may be further off."], "values": {"sites": {"Au": {"isomer_shift_mm_per_s": null, "quadrupole_splitting_mm_per_s": 2.6, "Vzz_1e21_V_per_m2": 23.7, "asymmetry": 0.44, "Vzz_axis": "at 86° to its shortest bond (to Ni)"}}}, "structure": {"cell": {"a": 6.3, "b": 5.517, "c": 7.664, "beta": 111.75}, "sites": [["La", "4e", 0.1943, 0.1093, 0.3754], ["Ni", "4e", 0.1718, 0.6138, 0.5286], ["Au", "4e", 0.4045, 0.5938, 0.3004]], "relaxed_in": "r²SCAN", "starting_structure": "a calculated one from the Alexandria database"}, "ground_state": {"method": "r²SCAN", "program": "dft", "energy_above_hull_meV_per_atom": 68, "magnetic_order": "none"}, "notes_on_the_results": {"notes": ["The parameters are for atoms at rest. Velocities are for the γ ray of 77.3 keV. The splitting has the sign of eQVzz, for the ground level's tabulated quadrupole moment Q of +547 mb (Stone, IAEA, INDC(NDS)-0833, 2021).", "At Au the isomer shift comes out as +5.39 mm/s.", "By Löwdin's projections in the DFT code, Au's d orbitals hold 9.63 electrons, and dxy + dx²−y² − (dxz + dyz)/2 − dz² is 0.00, with z along the axis of Vzz. These counts move charge from anions to cations, so they compare only between sites with like neighbours, and to about 0.03 electron. A positive imbalance makes Vzz more positive, but uneven p orbitals, which aren't counted, often outweigh it.", "The isomer shift is against a source in Pt, from the density at the nucleus by a straight line that is fitted to the measured shifts of 12 sites. It misses those by nearly a fifth of their range, so the shift isn't given as a value."]}, "run_times": {"this_property": ["r²SCAN single point with electric field gradients (12 atoms, 756 k-points): 70 s on 16 vCPUs (Intel Xeon).", "r²SCAN single point with electric field gradients on a coarser k-mesh as a check (12 atoms, 350 k-points): 86 s on 4 vCPUs (Intel Xeon).", "r²SCAN single point (12 atoms, 350 k-points): 28 s on 16 vCPUs (Intel Xeon).", "Together these used 32 vCPU-minutes."]}}